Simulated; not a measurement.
{"formula": "CoSn3", "space_group": "Cmce", "property": "a calculation that gave no result", "of": {"calculation": "a slab", "settings": {"faces": 3, "most_electrons": 2100, "hybrid_electrons": 1200, "states": true, "thickness": 12, "hybrid": false}, "face": "(0 0 1)"}, "method": {"name": "a slab, for the crystal as relaxed in r²SCAN", "program": "dft"}, "notes": ["The remaining notes are on the crystal's structure and ground state.", "r²SCAN puts the magnetic metals Cr, Fe and Co too low in energy beside many of their compounds, so one that has been made can seem unstable, most of all where that element is among its competing phases. r²SCAN puts grey tin, the reference for Sn, about 0.1 eV per atom too far below white tin, the metal (against the real difference in Mehl et al., arXiv:2010.07168). So a metal's formation energy can be about 0.1 eV too high for each Sn atom, as our fit to measured intermetallics also finds, with a wide scatter. That changes its energy above the hull only where elemental Sn is a competing phase.", "r²SCAN can give a metal moments that are too large, or that the real one lacks, and can choose the wrong order."], "structure": {"cell": {"a": 17.213, "b": 6.259, "c": 6.277}, "sites": [["Co", "8d", 0.0789, 0, 0], ["Sn", "8f", 0, 0.162, 0.3386], ["Sn", "16g", 0.1652, 0.2036, 0.7046]], "relaxed_in": "r²SCAN", "starting_structure": "a calculated one from the Materials Project"}, "ground_state": {"method": "r²SCAN", "program": "dft", "energy_above_hull_meV_per_atom": 92, "magnetic_order": "antiferromagnetic"}, "notes_on_the_results": {"notes": ["The slab of (0 0 1) gave no values. A run needed more time or memory than it was given."]}, "run_times": {"this_calculation": ["The learned potential PET-OMat, first guess at the structure, which DFT may not use (32 atoms): 7 s on 4 vCPUs (Intel Xeon).", "The learned potential PET-OMat, screening and relaxations of candidate slabs, 3 runs (at most 96 atoms): from 75 s (1 face) to 5.9 min (11 faces) on 16 vCPUs (AMD EPYC), summing to 8.8 min.", "r²SCAN relaxation in a fixed cell, 3 runs (spin-polarised, cell with vacuum): from 2.5 min (32 atoms, 36 k-points, 5 steps) to 13 min (64 atoms, 12 k-points, 8 steps) on 16 vCPUs (AMD EPYC), summing to 22 min.", "r²SCAN single point, 5 runs (spin-polarised): from 1.8 min (32 atoms, 324 k-points) to 13 min (64 atoms, 27 k-points, cell with vacuum) on 16 vCPUs, summing to 33 min.", "r²SCAN relaxation in a fixed cell, with its SCF unconverged, 2 runs (64 atoms, 18 k-points, spin-polarised, cell with vacuum): 2.1 to 4.9 h each on 16 vCPUs (AMD EPYC).", "r²SCAN relaxation in a fixed cell, out of memory (64 atoms, 18 k-points, spin-polarised, cell with vacuum): 4 s on 32 vCPUs (AMD EPYC).", "Together these used 129 vCPU-hours."]}}